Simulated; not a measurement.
{"formula": "PdP3", "space_group": "Im-3", "property": "Raman spectrum", "method": {"name": "harmonic modes at Γ, from force constants by perturbation theory in r²SCAN", "program": "The DFT code, with our own scripts for the modes and their symmetries", "known_error": "In our tests on 8 metals, half of 23 measured Raman lines were met within 2.1%, but three were 13 to 15% off."}, "notes": ["Only a few kinds of bond are examined in naming a mode's motion, so it may also stretch others.", "The lines' areas aren't calculated.", "The k-points can move a metal's low modes far: in our tests a denser mesh raised one by half in one metal, and made a large imaginary one real in another."], "caution": "Some of these results are doubtful; see the notes after them.", "values": {"lines_allowed_by_symmetry": 8, "strongest_line_cm-1": null, "strongest_line_percent_of_area": null, "strongest_line_efficiency_1e-9_per_cm_per_sr": null, "total_efficiency_1e-9_per_cm_per_sr": null, "lines": [{"frequency_cm-1": 179, "symmetry": "Tg", "kinetic_energy_and_motion": "P 100%"}, {"frequency_cm-1": 253, "symmetry": "Tg", "kinetic_energy_and_motion": "P 100%"}, {"frequency_cm-1": 256, "symmetry": "Tg", "kinetic_energy_and_motion": "P 100%"}, {"frequency_cm-1": 335, "symmetry": "Tg", "kinetic_energy_and_motion": "P 100%"}, {"frequency_cm-1": 369, "symmetry": "Eg", "kinetic_energy_and_motion": "P 100%; stretches P–P"}, {"frequency_cm-1": 427, "symmetry": "Ag", "kinetic_energy_and_motion": "P 100%; stretches P–P"}, {"frequency_cm-1": 432, "symmetry": "Eg", "kinetic_energy_and_motion": "P 100%; stretches P–P"}, {"frequency_cm-1": 439, "symmetry": "Ag", "kinetic_energy_and_motion": "P 100%; stretches P–P"}], "optical_modes_by_where_symmetry_allows_them": {"Raman": "2Ag + 2Eg + 4Tg", "infrared": "7Tu", "neither Raman nor infrared": "2Au + 2Eu"}}, "structure": {"cell": {"a": 8.181}, "sites": [["Pd", "8c", 0.25, 0.25, 0.25], ["P", "24g", 0, 0.1346, 0.3638]], "relaxed_in": "r²SCAN", "starting_structure": "a calculated one from the Materials Project"}, "ground_state": {"method": "r²SCAN", "program": "dft", "energy_above_hull_meV_per_atom": 81, "magnetic_order": "none"}, "notes_on_the_results": {"notes": ["In r²SCAN the crystal has no gap, so any laser would be in resonance.", "A separate calculation of its harmonic spectrum, by frozen waves, found no imaginary mode at its own wavevectors."]}, "run_times": {"this_property": ["r²SCAN DFPT Γ-point phonons with their ground state (16 atoms, 7×7×7 k-mesh): 11 min on 16 vCPUs (AMD EPYC)."]}}